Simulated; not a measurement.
{"formula": "Ni2Rh2GeSi", "space_group": "P4mm", "property": "optical response and colour of a metal", "method": {"name": "r²SCAN", "program": "dft", "known_error": "In our tests on 21 metals, its reflectance near 633 nm missed the measured one by 4 percentage points in the median, but by 19 to 28 in copper, TiN and AuAl₂, and in an earlier test by 38 in VN."}, "notes": ["The spectrum is that of independent particles, without local fields or spin–orbit coupling. The free electrons' damping isn't calculated, but taken as 0.1 eV. The transitions between bands are smeared by 0.1 eV, and their lifetimes, which would smooth peaks and dips, are left out.", "A reflectance is a flat surface's at normal incidence, and the colour is that of its mirror reflection in daylight. They and ε are means over polarisations. The film is free-standing and has that mean ε, and the sunlight is AM1.5G. The sphere is far smaller than the wavelength, and a value for a range is a mean over photon energy.", "The lowest plasmon is taken as the first energy at which ε₁ rises through zero with an ε₂ under 2, or under 5 if that zero is sharp. The strongest peak of energy loss can lie far higher. Over 8 eV ε₁ often grazes zero, so the plasmon can be many eV wide, and another zero could have counted. Its energy hasn't been tested against measurement."], "caution": "The crystal's structure or ground state is in some doubt; see the notes after the results.", "values": {"unscreened_plasma_energy_of_free_electrons_eV": 3.8, "least_unscreened_plasma_energy_over_polarisations_eV": 3.6, "polarisation_of_plasmon_and_onset": "none, as they are those of the mean ε", "lowest_plasmon_eV": 19.9, "interband_onset_eV": null, "reflectance_percent": {"450 nm": 44, "550 nm": 47, "633 nm": 49, "650 nm": 49}, "permittivity_at_633_nm": {"ε1": 4.2, "ε2": 19}, "interband_ε2": {"0.5 eV": 47, "0.75 eV": 40, "1 eV": 28, "1.25 eV": 21, "1.5 eV": 18, "2 eV": 18, "3 eV": 15, "5 eV": 8.9}, "colour_CIELAB": {"L*": 74, "a*": 1, "b*": 3, "C*": 3}, "sunlight_absorbed_by_an_opaque_piece_percent": 48, "daylight_through_a_10_nm_film_percent": 28, "width_of_hyperbolic_range_eV": 0.0, "absorption_of_a_small_sphere_in_water_um2_per_um3": {"400 to 700 nm": 14, "700 to 1350 nm": 6.5}, "mean_interband_ε2_from_800_to_2500_nm": 30}, "structure": {"cell": {"a": 3.495, "c": 6.142}, "sites": [["Ni", "2c", 0.5, 0, 0], ["Rh", "1a", 0, 0, 0.3405], ["Rh", "1b", 0.5, 0.5, 0.6279], ["Ge", "1a", 0, 0, 0.7366], ["Si", "1b", 0.5, 0.5, 0.2475]], "relaxed_in": "r²SCAN", "starting_structure": "a calculated one from the Open Quantum Materials Database"}, "ground_state": {"method": "r²SCAN", "program": "dft", "energy_above_hull_meV_per_atom": 34, "magnetic_order": "none"}, "notes_on_the_results": {"notes": ["The free electrons' plasma energy is 3.80 eV (3.9 across c and 3.6 along c). The mean ε₁ first rises through zero at 1.25 eV, but with an ε₂ of 22 that is too damped to count as a plasmon. The lowest zero that is sharp, or has little loss, is the plasmon at 19.90 eV.", "The mean ε₂ of the transitions between bands is already over 1 at 0.3 eV, the lowest energy that is looked at, so no onset is given. A clear window, in which it stays under 1 just above the plasmon, is looked for only where the plasmon lies under 5 eV.", "At 633 nm, by axis, ε is 6.4 + 16i across c and −0.23 + 24i along c. Depending on the polarisation, it reflects 46% across c and 57% along c, a contrast of 11 points.", "The absorption of a small sphere of it in water has no strong, clear peak between 0.5 and 5 eV, but rises to 46 μm² per μm³ by 5 eV. The sphere's plasmon needs ε₁ near −3.5 and a small ε₂.", "From 3.33 eV to 4.56 eV, ε₁ is negative for one polarisation and positive for another, and that is the widest of several such stretches. But to count as hyperbolic it has to be larger in size than ε₂ in both, and no such range is 0.05 eV wide. Within that stretch it comes nearest at 4.24 eV, where ε is −1.2 + 9.9i across c and 3.6 + 9.9i along c.", "The remaining notes are on the crystal's structure and ground state.", "Another structure of this formula, one built by analogy with a form of Mn₂Ni₂GeSi, in space group Pmc2_1, lies 32 meV per atom below the crystal."]}, "run_times": {"this_property": ["r²SCAN single point with independent-particle optics (6 atoms, 810 k-points, 405-point k-mesh for the optics, 90 bands, k·p interpolation between the k-points): 75 s on 4 vCPUs (Intel Xeon)."]}}